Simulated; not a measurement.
{"formula": "Ba6Ti5OS15", "space_group": "C222_1", "property": "elastic stiffness", "method": {"name": "r²SCAN, from the stresses under strains of about 1% with the atoms relaxed, at 0 K", "program": "dft", "known_error": "In our tests of r²SCAN on semiconductors and insulators without moments, the bulk modulus was typically 6% from the measured one (167 crystals), and the shear modulus 4%, mostly too high (57)."}, "notes": ["The constants are the independent ones, in Voigt's notation, with x along a and y in the plane of a and b.", "The first three moduli are a polycrystal's, as Hill's means of Reuss's and Voigt's bounds, and they give the sound speeds and the Debye temperature. The hydrostatic bulk modulus is a single crystal's, in the limit of zero pressure. The minimum conductivity is Cahill's estimate of what vibrations alone would carry in the same solid fully disordered, at high temperature, and isn't the crystal's.", "An elastically stable crystal can still have unstable vibrations."], "values": {"bulk_modulus_GPa": 51.2, "shear_modulus_GPa": 26.9, "young_modulus_GPa": 68.6, "poisson_ratio": 0.28, "elastically_stable": true, "elastic_constants_GPa": {"C11": 92.5, "C12": 31.6, "C13": 26.5, "C22": 99.5, "C23": 37.1, "C33": 81.0, "C44": 36.3, "C55": 22.0, "C66": 20.3}, "density_g_per_cm3": 4.08, "hydrostatic_bulk_modulus_GPa": 50.9, "bulk_modulus_bounds_GPa": [50.9, 51.5], "shear_modulus_bounds_GPa": [26.2, 27.6], "universal_anisotropy_index": 0.28, "bulk_over_shear_modulus": 1.9, "young_moduli_along_x_y_z_GPa": [79.2, 78.0, 64.5], "linear_compressibilities_along_x_y_z_per_TPa": [6.88, 4.95, 7.83], "longitudinal_sound_speed_km_per_s": 4.62, "transverse_sound_speed_km_per_s": 2.57, "mean_sound_speed_km_per_s": 2.86, "debye_temperature_K": 297, "minimum_lattice_thermal_conductivity_W_per_m_K": 0.66}, "structure": {"cell": {"a": 6.742, "b": 15.74, "c": 23.926}, "sites": [["Ba", "8c", 0.1954, 0.1444, 0.0172], ["Ba", "8c", 0.2042, 0.3914, 0.836], ["Ba", "8c", 0.2179, 0.0986, 0.8223], ["Ti", "4a", 0.6715, 0, 0], ["Ti", "8c", 0.1915, 0.2431, 0.1955], ["Ti", "8c", 0.2346, 0.3713, 0.0948], ["O", "4b", 0, 0.2562, 0.25], ["S", "4b", 0, 0.7561, 0.25], ["S", "8c", 0.0253, 0.2615, 0.3837], ["S", "8c", 0.0469, 0.2365, 0.6096], ["S", "8c", 0.0509, 0.0139, 0.5726], ["S", "8c", 0.0497, 0.4832, 0.4264], ["S", "8c", 0.1986, 0.347, 0.994], ["S", "8c", 0.2082, 0.0993, 0.1966], ["S", "8c", 0.2125, 0.4118, 0.1911]], "relaxed_in": "r²SCAN", "starting_structure": "a calculated one from the Materials Project"}, "ground_state": {"method": "r²SCAN", "program": "dft", "energy_above_hull_meV_per_atom": 0, "magnetic_order": "none"}, "notes_on_the_results": {"notes": ["The remaining notes are on the crystal's structure and ground state.", "At its size, the gap in r²SCAN is typically 20 to 40% too narrow, by our tests, and can be under half the real one."]}, "run_times": {"this_property": ["r²SCAN relaxation in a fixed cell for the elastic constants, 7 runs (54 atoms, 48 k-points): from 2.7 min (4 steps) to 8.1 min (10 steps) on 16 vCPUs (AMD EPYC), summing to 37 min.", "r²SCAN single point for the elastic constants (54 atoms, 48 k-points): 42 s on 16 vCPUs (AMD EPYC).", "Together these used 10 vCPU-hours."]}}